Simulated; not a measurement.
{"formula": "Sr2Ir3PtSi4", "space_group": "P-4m2", "property": "optical response and colour of a metal", "method": {"name": "r²SCAN", "program": "dft", "known_error": "In our tests on 21 metals, its reflectance near 633 nm missed the measured one by 4 percentage points in the median, but by 19 to 28 in copper, TiN and AuAl₂, and in an earlier test by 38 in VN."}, "notes": ["The spectrum is that of independent particles, without local fields or spin–orbit coupling. The free electrons' damping isn't calculated, but taken as 0.1 eV. The transitions between bands are smeared by 0.1 eV, and their lifetimes, which would smooth peaks and dips, are left out.", "A reflectance is a flat surface's at normal incidence, and the colour is that of its mirror reflection in daylight. They and ε are means over polarisations. The film is free-standing and has that mean ε, and the sunlight is AM1.5G. The sphere is far smaller than the wavelength, and a value for a range is a mean over photon energy. The dip is the lowest clear local minimum from 390 to 750 nm, and its place is only rough.", "The lowest plasmon is taken as the first energy at which ε₁ rises through zero with an ε₂ under 2, or under 5 if that zero is sharp. The strongest peak of energy loss can lie far higher. Over 8 eV ε₁ often grazes zero, so the plasmon can be many eV wide, and another zero could have counted. Its energy hasn't been tested against measurement."], "values": {"unscreened_plasma_energy_of_free_electrons_eV": 3.91, "least_unscreened_plasma_energy_over_polarisations_eV": 2.19, "polarisation_of_plasmon_and_onset": "across c", "lowest_plasmon_eV": 16.99, "interband_onset_eV": null, "reflectance_percent": {"450 nm": 47, "550 nm": 49, "633 nm": 64, "650 nm": 66}, "permittivity_at_633_nm": {"ε1": -8.7, "ε2": 11}, "dip_in_reflectance": {"wavelength_nm": 480, "reflectance_percent": 43}, "interband_ε2": {"0.5 eV": 64, "0.75 eV": 49, "1 eV": 43, "1.25 eV": 40, "1.5 eV": 24, "2 eV": 10, "3 eV": 9.1, "5 eV": 5.3}, "plasmonic_quality_−ε1/ε2_at_633_nm": 0.8, "colour_CIELAB": {"L*": 77, "a*": 9, "b*": 6, "C*": 10}, "sunlight_absorbed_by_an_opaque_piece_percent": 38, "daylight_through_a_10_nm_film_percent": 40, "width_of_hyperbolic_range_eV": 0.0, "absorption_of_a_small_sphere_in_water_um2_per_um3": {"400 to 700 nm": 23, "700 to 1350 nm": 4.7}, "mean_interband_ε2_from_800_to_2500_nm": 43}, "structure": {"cell": {"a": 4.157, "c": 10.254}, "sites": [["Sr", "2g", 0, 0.5, 0.2545], ["Ir", "1a", 0, 0, 0], ["Ir", "2g", 0, 0.5, 0.6234], ["Pt", "1b", 0.5, 0.5, 0], ["Si", "1c", 0.5, 0.5, 0.5], ["Si", "1d", 0, 0, 0.5], ["Si", "2g", 0, 0.5, 0.8696]], "relaxed_in": "r²SCAN", "starting_structure": "a calculated one from the Alexandria database"}, "ground_state": {"method": "r²SCAN", "program": "dft", "energy_above_hull_meV_per_atom": 98, "magnetic_order": "none"}, "notes_on_the_results": {"notes": ["The free electrons' plasma energy is 3.91 eV (4.5 across c and 2.2 along c). The plasmon is given for light polarised across c, where the crystal conducts best. That polarisation's ε₁ first rises through zero at 2.25 eV, but with an ε₂ of 10 that is too damped to count as a plasmon. The lowest zero that is sharp, or has little loss, is the plasmon at 16.99 eV.", "Up to 8 eV, the mean ε₂ of the transitions between bands has a local peak of 12 at 2.7 eV. For light polarised across c, the ε₂ of the transitions between bands is already over 1 at 0.3 eV, the lowest energy that is looked at, so no onset is given. A clear window, in which it stays under 1 just above the plasmon, is looked for only where the plasmon lies under 5 eV.", "At 633 nm, by axis, ε is −5.8 + 12i across c and −15 + 9.6i along c. Depending on the polarisation, it reflects 57% across c and 77% along c, a contrast of 20 points.", "Between 0.5 and 5 eV, a small sphere of it in water absorbs with its most prominent peak at 2.42 eV, where its cross-section for each volume is 27 μm² per μm³ and ε is −2.8 + 5.4i for the polarisation that absorbs most. By 5 eV that cross-section has risen further, to 51. The sphere's plasmon needs ε₁ near −3.5 and a small ε₂.", "From 3.68 eV to 4.56 eV, ε₁ is negative for one polarisation and positive for another, and that is the widest of several such stretches. But to count as hyperbolic it has to be larger in size than ε₂ in both, and no such range is 0.05 eV wide. Within that stretch it comes nearest at 4.20 eV, where ε is −0.86 + 6.9i across c and 1.9 + 4.7i along c.", "The remaining notes are on the crystal's structure and ground state.", "Spin–orbit coupling takes the ground state's density of states at the Fermi level from 0.53 to 0.41 per eV per atom."]}, "run_times": {"this_property": ["r²SCAN single point with independent-particle optics (10 atoms, 384 k-points, 192-point k-mesh for the optics, 139 bands, k·p interpolation between the k-points): 87 s on 4 vCPUs (AMD EPYC)."]}}